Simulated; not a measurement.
{"formula": "LaY2Bi2", "space_group": "P4/mbm", "property": "magnetic ground state among collinear orders", "method": {"name": "r²SCAN+rVV10", "program": "dft", "known_error": "On metals with no moment on V to Ni or in an f shell in our tests, it told rightly whether a magnet has a net moment or is an antiferromagnet in 4 of 7, gave moments to 7 of 18 that have no magnetic order, and made weak magnets' moments several times too large. Its competing phases and elements may have used any of our builds. Put on one zero, their energies agreed within 0.13 meV per atom in nine of ten, but about one magnetic run in fifty ended in another state."}, "notes": ["The moments are spins alone, and a site's is that within a sphere whose radius is about 0.4 of its atom's shortest bond.", "The values with spin–orbit coupling rest on a further run, with no atom moved and the spins started along c. All the others leave it out.", "r²SCAN+rVV10 can give a metal moments that are too large, or that the real one lacks, and can choose the wrong order."], "caution": "Some of these results are doubtful; see the notes after them.", "values": {"magnetic_order": "antiferromagnetic", "kind_of_order_is_decided_in_this_method": false, "net_moment_μB_per_formula_unit": 0.0, "site_moments_μB": {"Y": [0.22, -0.22]}, "with_spin_orbit": {"sizes_of_spin_moments_μB": {"Y": 0.22}}, "without_it_on_the_same_k_points": {"sizes_of_spin_moments_μB": {"Y": 0.22}}, "list_of_orders": [{"order": "the ground state's order (spins opposed in all of the Y–Y pairs at 4.19 Å and none at 4.65 Å)", "energy_meV_per_magnetic_atom": -13.1}, {"order": "parallel spins (0.3 μB on only half of the Y)", "energy_meV_per_magnetic_atom": -10.2}, {"order": "spins opposed in none of the Y–Y pairs at 4.19 Å and all at 4.65 Å (0.3 μB on only half of the Y)", "energy_meV_per_magnetic_atom": -8.9}, {"order": "parallel spins (0.3 μB on La)", "energy_meV_per_magnetic_atom": 0}]}, "structure": {"cell": {"a": 8.634, "c": 4.144}, "sites": [["La", "2a", 0, 0, 0], ["Y", "4h", 0.1501, 0.6501, 0.5], ["Bi", "4g", 0.3518, 0.8518, 0]], "relaxed_in": "r²SCAN+rVV10", "starting_structure": "a calculated one from the Alexandria database"}, "ground_state": {"method": "r²SCAN+rVV10", "program": "dft", "energy_above_hull_meV_per_atom": 79}, "notes_on_the_results": {"notes": ["By their coarse meshes of k-points, the list's energies can be several meV off.", "The magnetic order is undecided, since the lowest states are too close to rank with confidence. One of them has a net moment of 0.8 μB per formula unit, and the values are for another. Spins are parallel out to 3.67 Å, and opposed in all of the Y–Y pairs at 4.14 Å and in none at 4.65 Å. The spins form alternating (001) layers, 4.1 Å apart.", "This is the lowest state found from 20 collinear starts. The list's distances and energies, per Y, are from rougher runs with fewer k-points, on the structure relaxed from parallel spins. With the two compared states relaxed and with the full k-points, this state lies 16.0 meV per Y below the state that is the list's zero. The list leaves out further states, from −8.9 up."]}}